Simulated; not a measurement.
{"property": "core-level binding energies and their shifts (XPS)", "surface": "GaN(10-10), with one NH₂ on each top Ga and one H on each top N", "species": "What this step leaves on the surface.", "step": "First ligand exchange, on GaN(10-10), with one NH₂ on each top Ga and one H on each top N: Hf(NMe₂)₄ binds at N–H and loses NMe₂ as HNMe₂", "equation": "N–H* + Hf(NMe₂)₄ → N–Hf(NMe₂)₃* + HNMe₂", "notation": "A star marks what is bound to the surface. NMe₂ is dimethylamido.", "molecules": ["Hf(NMe₂)₄, tetrakis(dimethylamido)hafnium (TDMAH)", "HNMe₂, dimethylamine"], "structure_from": "r²SCAN+rVV10 in our DFT code relaxed it, after a search with a learned potential. In that functional the step's energy is -0.91 eV, where a negative one is downhill. That doesn't show that the step occurs, and the product may have lower forms.", "series": ["Core levels after a step on several surfaces: Hf(NMe₂)₄ binds at X–H and loses NMe₂ as HNMe₂, changing the surface", "Core levels after a step on GaN(10-10), with one NH₂ on each top Ga and one H on each top N: M(NMe₂)₄ binds at N–H and loses NMe₂ as HNMe₂, changing the central atom M", "Core levels after a step on GaN(10-10), with one NH₂ on each top Ga and one H on each top N: HfL₄ binds at N–H and loses L as HL, changing the ligand L"], "slab": "The slab was cut from the bulk crystal, with 4 bilayers and the same ending on its back. That and the lowest 2 bilayers are held. The best arrangements from annealing with the learned potential PET-MAD-S were at most 0.01 eV lower in DFT. Here its cell has 48 Ga, 63 N, 53 H, Hf and 6 C in all, on 0.99 nm², which makes 1.01 of the added species per nm².", "definition": "A binding energy is the energy that takes one electron out of that atom's core shell, with the other electrons relaxed and the nuclei held, as in the main line of an X-ray photoelectron spectrum (XPS). It counts from the clean face's vacuum level, with the substrate's own lines held where they are on the clean face, as spectra are aligned in practice. A measured spectrum counts from the sample's Fermi level, and so lies several eV lower, so it's the distances between the lines here, the substrate's included, that compare with one. A shift is this line less the other, so that a positive one is a higher binding energy. Its initial-state part is the change in the depth of the shell's Kohn–Sham level without a hole, and its final-state part is the rest, which is negative where the hole is better screened. Satellites, multiplets and vibrations are left out.", "method": "Plane-wave PAW DFT in VASP 6.6.1, in r²SCAN, HSE06 and PBEsol, all on that one structure, with a cutoff of 450 eV, real-space projectors, Gaussian smearing of 0.05 eV, the Γ point, and the Coulomb kernel cut off across the vacuum. The PAW files are Ga_d, N_GW, H, Hf_sv_GW and C. Each energy is the difference of two self-consistent total energies, with and without the hole (ΔSCF). The hole is spherical and has no spin, and the rest of the core is frozen. The runs have no spin. The electron leaves the slab. Our own classical correction turns the thin slab, with a hole in every cell, into a thick solid with one hole. It treats the hole as a charge in a layered dielectric (after Komsa and Pasquarello, Phys. Rev. Lett. 110, 095505, 2013), whose permittivity is the slab's own answer to a field in r²SCAN. With a hole the bands' fillings are held, with few or no empty bands, so VASP's warnings of too few bands and of their order are expected. The energy is minimised until a step gains under 3 meV, or for at most 16 steps (twice, if those still gain over 30), in PBEsol from the ground state's orbitals, and then in each other functional from the last one's. That aims at the state which grows out of the ground state, though where the hole pulls an empty level down, electrons can drift into it. Charges are Bader's, from critic2, and count the hole's own. They're only a rough guide to a shift, since a hole makes its atom's basin swell, and the border between two atoms of one element moves easily. So a species' gain of Bader electrons overstates what the hole draws from the slab, most of all where its atom is bonded to the surface. A bond here is a distance within about 0.4 Å of the sum of two covalent radii.", "scale": "The calculation gives only differences, so each functional is made to match one measured line of each element, which no shift depends on: Hf 4f7/2 at 14.2 eV from the Fermi level in hafnium (as given by the X-Ray Data Booklet), with HSE06 made to match r²SCAN on HfCl4 gas instead; N 1s at 405.52 eV in NH3 gas (as given by Jana and Herbert, 2023); C 1s at 290.84 eV in CH4 gas (as given by Wang and Chong, 2025); Ga 2p3/2 at 1116.4 eV from the Fermi level in gallium (as given by the X-Ray Data Booklet), with HSE06 made to match r²SCAN on GaMe3 gas instead. ", "known_errors": "Our lab check was on OH, water and small molecules on oxides, half of them on TiO₂. r²SCAN missed 14 measured shifts between two lines of one element in one sample by 0.30 eV on average, or 11% of their mean size (HSE06 by 0.31 eV and PBEsol by 0.29 eV), and by 1.1 at most, and had the right sign in 14 of the 14 of 0.2 eV or more. It missed 4 distances between lines of unlike elements by 0.34 eV on average, or 0.16% (HSE06 by 0.26 eV and PBEsol by 0.53 eV), and by 0.5 at most. That met our own marks. It had no case like this one, with such a species on this sort of substrate, so these values' errors may be larger. A transition metal's own line in a compound is less sure: r²SCAN missed 6 measured shifts of Ti, Cr, Fe and Co between gases by 0.45 eV on average, or 18% (HSE06 by 0.30 eV). The scale of Hf and Ga is set in a metallic crystal, and carries over to other materials less well. On such scales r²SCAN's binding energies of gases were off from measurements by -0.1 to +0.1 eV for Sn, -1.2 to -0.3 eV for Ti, -1.1 to -0.3 eV for Cr, +0.3 to +0.4 eV for Fe and +0.2 to +0.9 eV for Co (at most 0.3%), and no other element was tested. A distance between such a line and another element's has that error too, and shifts between like compounds should be surer. On the molecules by which we chose the PAW files, r²SCAN's shifts differed on average from those of all-electron PySCF, whose whole core relaxes, by 0.04 eV for Hf (2%; 3 molecules; 0.25 eV in the final-state part alone), 0.04 eV for N (1%; 8 molecules; 0.02 eV in the final-state part alone), 0.05 eV for C (1%; 10 molecules; 0.03 eV in the final-state part alone) and 0.04 eV for Ga (2%; 4 molecules; 0.29 eV in the final-state part alone). In tests on a few insulators and semiconductors, a line moved by 0.03 eV on average and 0.16 at most with the holes twice as far apart, at the same coverage (21 holes, in PBEsol); by 0.03 eV on average and 0.10 at most with a thicker slab (9 holes, in PBEsol); by 0.01 eV on average and 0.08 at most with a finer k-mesh (15 holes, in PBEsol); by 0.03 eV on average and 0.13 at most with a cutoff of 600 eV and exact projectors (9 holes, in r²SCAN). Between our thin slabs of one compound, the distance of the substrate's own lines from each other varies by up to about 0.4 eV (0.7 in SrTiO₃). No shift of a surface species from a free molecule was checked against measurements, and such a one also has the error of the face's vacuum level. The lines are for this coverage, and include the field of the species in the other cells. In three PBEsol tests outside metals, a quarter of the coverage moved a line by 0.14 to 0.37 eV, or 14 to 27% of the species' change to the vacuum level. A line also depends on its structure: bonds 0.02 Å shorter moved one molecule's Hf 4f by 0.22 eV.", "substrate": {"about": "Its own lines are of a hole on one atom near the clean slab's middle, which is only 6 Å under its outermost atoms, moved by their initial-state shifts to the mean of that element's atoms there.", "binding_energy_eV": {"Ga 2p3/2": {"r²SCAN": 1121.02, "HSE06": 1121.1, "PBEsol": 1120.82}, "N 1s": {"r²SCAN": 401.07, "HSE06": 401.18, "PBEsol": 401.23}}, "electronic_permittivity_in_the_slab's_middle_in_r²SCAN": 5.3, "change_of_the_vacuum_level_from_the_clean_face's_in_r²SCAN_eV": 0.54}, "lines": [{"line": "Hf 4f7/2", "atom": "Hf1", "which_is": "Hf in C6H18HfN3, bonded to 3 N, and to 2 N of the surface", "atoms_like_it_with_itself": 1, "bond_lengths_ang": {"N": [2.05, 2.08, 2.12], "surface N": [2.09, 2.4]}, "height_over_the_clean_face's_outermost_heavy_atom_ang": 1.6, "binding_energy_eV": {"r²SCAN": 19.04, "HSE06": 19.04, "PBEsol": 18.71}, "shifts": [{"from": "free Hf(NMe2)4's Hf bonded to 4 N", "eV": {"r²SCAN": -1.15, "HSE06": -1.15, "PBEsol": -1.21}, "initial-state_part_in_r²SCAN_eV": -0.19, "final-state_part_in_r²SCAN_eV": -0.96}], "in_r²SCAN": {"bader_charge_without_and_with_the_hole_e": [2.39, 2.4], "species'_gain_of_bader_electrons_with_the_hole": 0.32, "correction_for_the_hole's_images_already_included_eV": 4.23}}, {"line": "N 1s", "atom": "N2", "which_is": "N in C6H18HfN3, bonded to 2 C and Hf", "atoms_like_it_with_itself": 3, "bond_lengths_ang": {"C": [1.45, 1.46], "Hf": [2.12]}, "height_over_the_clean_face's_outermost_heavy_atom_ang": 1.9, "binding_energy_eV": {"r²SCAN": 401.42, "HSE06": 401.49, "PBEsol": 401.56}, "shifts": [{"from": "the substrate's own line", "eV": {"r²SCAN": 0.35, "HSE06": 0.31, "PBEsol": 0.33}, "initial-state_part_in_r²SCAN_eV": -0.79, "final-state_part_in_r²SCAN_eV": 1.14}, {"from": "free Hf(NMe2)4's N bonded to 2 C and Hf", "eV": {"r²SCAN": -1.53, "HSE06": -1.51, "PBEsol": -1.57}, "initial-state_part_in_r²SCAN_eV": -0.52, "final-state_part_in_r²SCAN_eV": -1.01}], "in_r²SCAN": {"bader_charge_without_and_with_the_hole_e": [-1.3, -1.2], "species'_gain_of_bader_electrons_with_the_hole": 0.16, "range_of_the_like_atoms'_initial-state_shifts_from_this_one_eV": [-0.28, 0.03], "correction_for_the_hole's_images_already_included_eV": 4.23}}, {"line": "C 1s", "atom": "C3", "which_is": "C in C6H18HfN3, bonded to 3 H and N", "atoms_like_it_with_itself": 6, "bond_lengths_ang": {"H": [1.09, 1.1, 1.1], "N": [1.45]}, "height_over_the_clean_face's_outermost_heavy_atom_ang": 2.7, "binding_energy_eV": {"r²SCAN": 289.38, "HSE06": 289.43, "PBEsol": 289.34}, "shifts": [{"from": "free Hf(NMe2)4's C bonded to 3 H and N (the mean of 8 such atoms, at 290.92 eV in r²SCAN, which lie from 290.85 to 290.98)", "eV": {"r²SCAN": -1.53, "HSE06": -1.51, "PBEsol": -1.55}, "initial-state_part_in_r²SCAN_eV": -0.51, "final-state_part_in_r²SCAN_eV": -1.02}], "in_r²SCAN": {"bader_charge_without_and_with_the_hole_e": [0.41, -0.76], "species'_gain_of_bader_electrons_with_the_hole": 0.12, "range_of_the_like_atoms'_initial-state_shifts_from_this_one_eV": [-0.31, 0.28], "correction_for_the_hole's_images_already_included_eV": 4.31}}, {"line": "N 1s", "atom": "N4", "which_is": "surface N bonded to 2 H and Ga, and to Hf of the species", "atoms_like_it_with_itself": 1, "bond_lengths_ang": {"H": [1.02, 1.02], "Ga": [1.92], "species Hf": [2.4]}, "hydrogen_bonds": ["donated to N, 2.29 Å from the H"], "height_over_the_clean_face's_outermost_heavy_atom_ang": 0.1, "binding_energy_eV": {"r²SCAN": 402.33, "HSE06": 402.42, "PBEsol": 402.3}, "shifts": [{"from": "the substrate's own line", "eV": {"r²SCAN": 1.26, "HSE06": 1.24, "PBEsol": 1.07}, "initial-state_part_in_r²SCAN_eV": 0.0, "final-state_part_in_r²SCAN_eV": 1.26}], "in_r²SCAN": {"bader_charge_without_and_with_the_hole_e": [-1.4, -1.35], "correction_for_the_hole's_images_already_included_eV": 3.99}}, {"line": "N 1s", "atom": "N5", "which_is": "surface N bonded to H and Ga, and to Hf of the species", "atoms_like_it_with_itself": 1, "bond_lengths_ang": {"H": [1.02], "Ga": [1.86], "species Hf": [2.09]}, "height_over_the_clean_face's_outermost_heavy_atom_ang": 0.0, "binding_energy_eV": {"r²SCAN": 400.36, "HSE06": 400.44, "PBEsol": 400.49}, "shifts": [{"from": "the substrate's own line", "eV": {"r²SCAN": -0.71, "HSE06": -0.75, "PBEsol": -0.75}, "initial-state_part_in_r²SCAN_eV": -1.28, "final-state_part_in_r²SCAN_eV": 0.57}], "in_r²SCAN": {"bader_charge_without_and_with_the_hole_e": [-1.54, -1.31], "correction_for_the_hole's_images_already_included_eV": 4.01}}], "agreement_of_the_functionals": {"shifts_whose_sign_they_agree_on": 6, "shifts_whose_sign_they_disagree_on": 0, "their_mean_span": "0.07 eV, or 7% of the shifts' mean size"}, "clean_face's_top_atoms'_binding_energies_in_r²SCAN_eV": ["N bonded to 2 H and Ga, 0.0 Å deep: 401.96", "N bonded to H and 3 Ga, 1.8 Å deep: 401.97", "N bonded to 4 Ga, 2.7 Å deep: 401.12"], "structure": {"about": "In Å, with z along the outward normal. The atoms with lines are numbered, and the rest of the species and the slab's nearest atoms follow.", "cell_ang": [[10.845, 0.0, 0.0], [-4.937, 9.095, 0.0], [0.0, 0.0, 29.0]], "atoms": ["Hf1 0.00 0.00 0.00", "N2 -0.01 -2.10 0.25", "C3 -1.28 2.60 1.05", "N4 -1.78 -0.45 -1.54", "N5 1.07 0.89 -1.55", "C 2.92 0.23 1.10", "N 1.51 0.45 1.35", "C 1.33 0.89 2.72", "H 3.52 1.14 1.24", "H 3.35 -0.53 1.77", "H 3.08 -0.12 0.07", "H 1.69 0.14 3.44", "H 0.27 1.07 2.92", "H 1.88 1.82 2.93", "C 1.11 -2.68 0.97", "C -1.16 -2.97 0.42", "H 2.05 -2.17 0.74", "H 1.26 -3.75 0.73", "H 0.98 -2.64 2.07", "H -2.07 -2.56 -0.01", "H -1.00 -3.96 -0.04", "H -1.37 -3.17 1.49", "C -2.73 0.72 1.31", "N -1.42 1.16 0.91", "H -2.82 -0.37 1.23", "H -2.96 0.98 2.35", "H -3.54 1.17 0.70", "H -0.28 2.92 0.74", "H -2.02 3.14 0.44", "H -1.42 2.92 2.10", "H 1.58 1.62 -1.05", "H -2.46 0.17 -1.10", "H -2.20 -1.37 -1.46", "Ga 0.90 1.47 -3.31", "H -3.92 4.53 -0.93", "Ga -1.88 0.01 -3.40", "H -7.40 1.65 -1.31", "H -1.87 4.69 -1.34", "H -6.82 3.10 -0.87", "H 2.26 -0.96 -2.51", "H -1.27 6.12 -0.87", "H -4.72 3.18 -1.36", "H -0.43 -2.56 -2.45", "H -4.38 -1.48 -0.87", "N -4.34 -2.18 -1.60", "N -3.97 3.82 -1.65", "H -2.97 2.10 -2.54", "N -2.80 1.72 -3.48", "H -0.17 3.56 -2.51", "N -0.19 0.20 -4.31", "H -3.30 -4.00 -2.50", "N -2.98 -1.31 -4.31", "N -6.76 2.38 -1.60", "N -1.20 5.41 -1.60"]}, "run_times": ["the ground state of a slab in VASP, in PBEsol and then r²SCAN and then HSE06, with its answer to a field (171 atoms): 2,996 s on 16 vCPUs (AMD EPYC).", "a core hole of a slab in VASP, in PBEsol and then r²SCAN and then HSE06, 5 runs (171 atoms): 1,794 to 2,728 s each on 16 vCPUs (AMD EPYC, Intel Xeon)."]}